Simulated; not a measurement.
{"material": "Cmcm LaRh(010) on Pm-3m Sc₃InN(100)", "family": "joints between two conductors", "design": {"substrate": "Sc3InN", "film": "LaRh", "fit": 1}, "method": "One abrupt interface between two stoichiometric slabs in vacuum, at 0 K, with the film strained to the substrate. Indices are on the axes of each space group's standard setting. Each crystal was relaxed beforehand in r²SCAN+rVV10 in VASP. The learned potential PET-MAD ranked its faces and endings, and with D3 chose the arrangement, and but for magnetic metals and some other magnets set the film's thinning and inner displacements and each slab's far face, which DFT holds as they are. r²SCAN+rVV10 in our DFT code (PAW, 480 eV, dipole correction) relaxed up to 6 Å on each side of the interface, and the same atoms of each slab alone, for up to three pairs of endings. The values are those of the pair with the highest work of separation less the cost of its two cuts, which is the potential's less what the bare slabs gain in DFT.", "check_against_measurements": {"summary": "The works were compared with published values for 30 pairs. The 6 pairs of solid elements, whose values rest on estimated surface energies, were 0.27 J/m² off (root mean square), but the 24 of a metal on a carbide, nitride or boride, mostly measured as liquid drops and then raised by 28% (the median by which the solid metals' calculated surface energies exceed their liquids' measured surface tensions), were 1.3 J/m² too high on average, and their differences hardly beat predicting none (1.15 against 1.26 J/m²). The work functions of 41 faces, nearly all of elements, were 0.31 eV off, and 0.11 eV too low on average. Works between other compounds, and the distance, are unchecked. About a fifth of the library was added after this comparison: most of its magnets, ordered alloys and semimetals, every crystal of over 24 atoms, and those with Pr, Nd or a noble gas.", "properties": {"work of separation": {"bar": "missed, with an error in a change of 1.18 J/m², against a bar of 0.45 and 1.44 for predicting no change", "least_change_taken_as_resolved": "1.45 J/m²"}, "contact potential": {"bar": "missed, with an error in a change of 0.41 eV, against a bar of 0.30 and 0.82 for predicting no change", "least_change_taken_as_resolved": "0.45 eV"}}}, "warnings": ["Nothing tests how far the two crystals would react in time, or whether this interface could be grown. Other faces, endings or oxygen contents can give very different values."], "caution": "Some of these results are doubtful; see the notes after them.", "substrate": {"formula": "Sc3InN", "space_group": "Pm-3m", "lattice_lengths_A": [4.453, 4.453, 4.453], "face": "(100)", "cells_in_the_ending": 1, "outer_planes_before_relaxing": "Sc₂N, ScIn at 2.2 Å", "on_the_relaxed_bare_face": "each element's outermost atom lies at a depth of 0.0 Å for Sc, 0.1 Å for N and 2.3 Å for In", "bare_work_function_eV": 3.38}, "film": {"formula": "LaRh", "space_group": "Cmcm", "lattice_lengths_A": [3.966, 11.513, 4.098], "face": "(010)", "cells_in_the_ending": 1, "outer_planes_before_relaxing": "La, Rh at 0.6 Å, Rh at 2.6 Å", "on_the_relaxed_bare_face": "each element's outermost atom lies at a depth of 0.0 Å for La and 0.7 Å for Rh", "note": "The lattice lengths are the unstrained crystal's, and the bare levels the strained film's.", "bare_work_function_eV": 2.8}, "fit": "5 cells of LaRh(010) on 4 of Sc₃InN(100), with [10-2] along [010], in 79.3 Å² and 100 atoms; the film is strained by +0.4% and −2.8% in the plane and +2.1% along its normal", "values": {"work_of_separation_J_per_m2": 2.01, "shortest_distance_across_A": 2.67, "contact_potential_eV": -0.58}, "standard_errors": {}, "definitions": {"work_of_separation_J_per_m2": "The energy to part the interface into two relaxed slabs, with the film still strained.", "shortest_distance_across_A": "The shortest distance between an atom of the substrate and one of the film.", "contact_potential_eV": "The film's work function less the substrate's, on the bare faces that join."}, "search": ["the learned potential PET-MAD, with D3's dispersion, relaxed 32 placings of 2 pairs of endings, and has a work of separation of 2.42 J/m² for this one", "Sc₃InN ends, before relaxing and in one cell of its face, in Sc₂N, ScIn at 2.2 Å", "LaRh ends, before relaxing and in one cell of its face, in La, Rh at 0.6 Å, Rh at 2.6 Å"], "other_endings": ["in the same DFT with Sc₃InN ending in ScIn, Sc₂N at 2.2 Å, which ranks 0.54 J/m² behind: contact potential −0.81 eV and work of separation 1.47 J/m², with a bare work function of 3.61 eV for Sc₃InN and Rh–Sc nearest across (its joined cell's furthest atom, of Rh, moved 1.92 Å; less sure, for a rearranged joined cell)"], "bonding": "shortest distance across 2.67 Å (Rh–Sc, the film's atom first); contacts within 1.17 times their covalent radii and 0.7 Å of both atoms' shortest: Rh–Sc 17.7 per nm² at 2.67–3.26 Å, La–N 5.0 per nm² at 2.88–2.90 Å, La–Sc 8.8 per nm² at 3.19–3.56 Å", "structure": {"cell_A": [[8.906, 0.0, 0.0], [0.0, 8.906, 0.0], [0.0, 0.0, 35.84]], "symbols": "Sc In Sc Sc N Sc In Sc Sc N Sc In Sc Sc N Sc In Sc Sc N Sc In Sc Sc N Sc In Sc Sc N Sc In Sc Sc N Sc In Sc Sc N Sc In Sc Sc N Sc In Sc Sc N Sc In Sc Sc N Sc In Sc Sc N La Rh Rh La La Rh Rh La La Rh Rh La La Rh Rh La La Rh Rh La La Rh Rh La La Rh Rh La La Rh Rh La La Rh Rh La La Rh Rh La", "substrate_atoms": 60, "positions_from_the_learned_potential_A": [[2.23, 2.23, 6.61], [8.9, 8.9, 6.69], [0.0, 2.22, 8.77], [2.23, 8.9, 8.77], [2.23, 2.22, 8.79], [2.23, 2.23, 11.0], [0.0, 8.9, 11.03], [0.0, 2.23, 13.22], [2.23, 0.0, 13.22], [2.23, 2.23, 13.22], [2.23, 2.18, 15.46], [0.0, 8.9, 15.4], [0.03, 2.21, 17.74], [2.18, 0.05, 17.99], [2.24, 2.23, 17.59], [2.23, 6.68, 6.61], [8.9, 4.45, 6.69], [0.0, 6.68, 8.77], [2.23, 4.45, 8.77], [2.23, 6.68, 8.79], [2.23, 6.68, 11.0], [0.0, 4.45, 11.03], [0.0, 6.68, 13.22], [2.23, 4.45, 13.22], [2.23, 6.68, 13.22], [2.26, 6.75, 15.48], [0.01, 4.46, 15.4], [8.87, 6.73, 17.67], [2.22, 4.48, 17.65], [2.21, 6.73, 17.63], [6.68, 2.23, 6.61], [4.45, 8.9, 6.69], [4.45, 2.22, 8.77], [6.68, 8.9, 8.77], [6.68, 2.22, 8.79], [6.68, 2.23, 11.0], [4.45, 8.9, 11.03], [4.45, 2.23, 13.22], [6.68, 0.0, 13.22], [6.68, 2.23, 13.22], [6.7, 2.22, 15.43], [4.45, 8.9, 15.45], [4.49, 2.24, 17.71], [6.72, 8.9, 17.74], [6.71, 2.2, 17.54], [6.68, 6.68, 6.61], [4.45, 4.45, 6.69], [4.45, 6.68, 8.77], [6.68, 4.45, 8.77], [6.68, 6.68, 8.79], [6.68, 6.68, 11.0], [4.45, 4.45, 11.03], [4.45, 6.68, 13.22], [6.68, 4.45, 13.22], [6.68, 6.68, 13.22], [6.62, 6.67, 15.46], [4.44, 4.46, 15.41], [4.43, 6.63, 17.94], [6.67, 4.42, 17.73], [6.61, 6.65, 17.59], [0.39, 4.4, 29.23], [6.63, 5.28, 28.65], [1.28, 2.63, 26.6], [7.51, 3.52, 26.05], [1.12, 2.45, 23.49], [8.13, 4.0, 22.32], [8.88, 4.42, 19.48], [6.99, 6.41, 20.44], [5.74, 2.62, 29.23], [3.07, 3.5, 28.65], [6.63, 0.85, 26.6], [3.95, 1.74, 26.05], [6.6, 0.98, 23.65], [3.87, 1.69, 22.96], [4.52, 4.25, 19.36], [2.41, 2.89, 20.41], [2.18, 0.84, 29.23], [8.41, 1.72, 28.65], [3.06, 7.97, 26.6], [0.39, 8.86, 26.05], [3.06, 7.86, 23.58], [8.41, 8.66, 22.23], [1.9, 0.39, 20.99], [7.07, 2.32, 20.4], [7.52, 7.96, 29.23], [4.85, 8.85, 28.65], [8.41, 6.19, 26.6], [5.73, 7.08, 26.05], [8.51, 6.27, 23.66], [5.88, 7.24, 23.12], [8.67, 8.87, 19.46], [4.66, 0.04, 20.75], [3.96, 6.18, 29.23], [1.29, 7.07, 28.65], [4.84, 4.41, 26.6], [2.17, 5.3, 26.05], [4.95, 4.38, 23.21], [2.18, 5.12, 23.04], [4.24, 6.24, 21.02], [1.65, 6.52, 20.48]], "relaxed_positions_A": [[2.23, 2.23, 6.61], [8.9, 8.9, 6.69], [0.0, 2.22, 8.77], [2.23, 8.9, 8.77], [2.23, 2.22, 8.79], [2.23, 2.23, 11.0], [0.0, 8.9, 11.03], [0.0, 2.23, 13.22], [2.23, 0.0, 13.22], [2.23, 2.23, 13.22], [2.23, 2.19, 15.45], [0.01, 8.9, 15.42], [0.03, 2.27, 17.75], [2.12, 0.06, 17.95], [2.24, 2.25, 17.61], [2.23, 6.68, 6.61], [8.9, 4.45, 6.69], [0.0, 6.68, 8.77], [2.23, 4.45, 8.77], [2.23, 6.68, 8.79], [2.23, 6.68, 11.0], [0.0, 4.45, 11.03], [0.0, 6.68, 13.22], [2.23, 4.45, 13.22], [2.23, 6.68, 13.22], [2.26, 6.74, 15.47], [0.01, 4.46, 15.41], [8.87, 6.69, 17.67], [2.25, 4.49, 17.66], [2.2, 6.74, 17.65], [6.68, 2.23, 6.61], [4.45, 8.9, 6.69], [4.45, 2.22, 8.77], [6.68, 8.9, 8.77], [6.68, 2.22, 8.79], [6.68, 2.23, 11.0], [4.45, 8.9, 11.03], [4.45, 2.23, 13.22], [6.68, 0.0, 13.22], [6.68, 2.23, 13.22], [6.7, 2.22, 15.43], [4.45, 8.91, 15.46], [4.51, 2.25, 17.71], [6.77, 8.9, 17.74], [6.73, 2.2, 17.56], [6.68, 6.68, 6.61], [4.45, 4.45, 6.69], [4.45, 6.68, 8.77], [6.68, 4.45, 8.77], [6.68, 6.68, 8.79], [6.68, 6.68, 11.0], [4.45, 4.45, 11.03], [4.45, 6.68, 13.22], [6.68, 4.45, 13.22], [6.68, 6.68, 13.22], [6.63, 6.68, 15.45], [4.45, 4.46, 15.42], [4.42, 6.63, 17.91], [6.69, 4.42, 17.75], [6.63, 6.65, 17.6], [0.37, 4.33, 29.45], [6.6, 5.21, 28.86], [1.25, 2.56, 26.81], [7.48, 3.45, 26.26], [1.18, 2.47, 23.63], [8.13, 3.95, 22.33], [8.87, 4.41, 19.57], [6.94, 6.38, 20.45], [5.71, 2.54, 29.45], [3.04, 3.43, 28.86], [6.6, 0.78, 26.81], [3.92, 1.67, 26.26], [6.63, 0.9, 23.79], [3.89, 1.65, 23.09], [4.51, 4.33, 19.42], [2.44, 2.92, 20.42], [2.15, 0.76, 29.45], [8.39, 1.65, 28.86], [3.04, 7.9, 26.81], [0.36, 8.79, 26.26], [3.0, 7.82, 23.74], [8.49, 8.66, 22.38], [1.9, 0.49, 21.12], [7.09, 2.25, 20.44], [7.49, 7.89, 29.45], [4.82, 8.77, 28.86], [8.38, 6.12, 26.81], [5.7, 7.01, 26.26], [8.44, 6.17, 23.79], [5.88, 7.16, 23.19], [8.71, 8.86, 19.58], [4.6, 0.01, 20.85], [3.93, 6.11, 29.45], [1.26, 6.99, 28.86], [4.82, 4.34, 26.81], [2.14, 5.23, 26.26], [4.9, 4.35, 23.38], [2.11, 5.18, 23.09], [4.17, 6.25, 21.13], [1.62, 6.58, 20.47]], "largest_force_eV_per_A": 0.057}, "notes_on_the_results": {"warnings": ["The joined cell has rearranged, moving an atom of Rh in LaRh by 2.7 Å, and another search could end elsewhere.", "In the joined cell, through much of the slab of LaRh, some distances between neighbours have changed by about 0.8 Å beyond any strain, so it may no longer have the structure that is named."]}, "run_times": ["structure search with the learned potential PET-MAD and D3 (100 atoms): 236 s on 16 vCPUs (AMD EPYC).", "r²SCAN+rVV10 relaxation of a slab in our DFT code, 3 runs (60 to 100 atoms): 30 to 162 s each on 16 vCPUs (AMD EPYC).", "r²SCAN+rVV10 single point of a slab in our DFT code, 3 runs (60 to 100 atoms): 56 to 277 s each on 16 vCPUs (AMD EPYC).", "r²SCAN+rVV10 relaxation of a slab in our DFT code, 2 runs (40 to 100 atoms): 80 to 577 s each on 16 vCPUs (AMD EPYC).", "r²SCAN+rVV10 single point of a slab in our DFT code, 2 runs (40 to 100 atoms): 116 to 692 s each on 16 vCPUs (AMD EPYC)."]}